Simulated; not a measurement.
{"formula": "SmPO4", "space_group": "P2_1/c", "property": "lattice thermal conductivity", "of": {"temperature_K": 300}, "method": {"name": "the phonons' Boltzmann equation with three-phonon, four-phonon and isotope scattering, and wave-like tunnelling between branches, on forces from r²SCAN", "program": "Our DFT code, phono3py 4.13 and FourPhonon 1.3, with our own scripts for the force constants", "known_error": "In our test of r²SCAN near 300 K on 44 crystals that are bonded in three dimensions, it lay typically 13% above single crystals' measured values and 50% above polycrystals', and one in ten was off by a factor of 2."}, "notes": ["The conductivity is a mean over directions, for the perfect lattice as it is at 0 K, whether or not that survives to this temperature.", "The force constants were fitted to the forces in 70 randomly displaced supercells, with Born charges found by perturbation theory in our DFT code with r²SCAN.", "The strongest bonds set the cubic forces' share, which says little of a loosely held atom.", "The carriers' medians are weighted by the heat that each mode carries, and that of the free path needn't be the product of the other two. These medians follow whichever modes still carry the heat, so more scattering can raise them.", "Branches are counted from the lowest at each wavevector.", "The phonons' mesh has 245 wavevectors, and a listed mode's share of the heat is that of all its equivalent wavevectors together. The modes nearest Γ also stand for the longer waves that the mesh misses, so their shares, and those of the lowest frequencies, depend on the mesh.", "Tunnelling between branches is in the conductivity, and is left out of the shares of the heat and of the medians.", "The 4f levels of Sm, which scatter phonons and hold heat in a real crystal, are left out.", "Wavevectors q are in the reciprocal axes of the conventional cell.", "Our tests of these vibrations against measurement had no crystal with a partly filled 4f shell in the core.", "The remaining notes are on the crystal's structure and ground state.", "Sm is calculated as trivalent, with its 4f electrons held in the core, so their moment and levels are left out. Its PAW file is pslibrary's, regenerated with an added f projector that was set by agreement with VASP.", "Sm's empty 4f level may really lie below the conduction band, and narrow the gap.", "The gap in r²SCAN is usually too narrow, unless a real 4f level lies inside it."], "values": {"conductivity_W_per_m_K": 3.5, "conductivity_by_axis_W_per_m_K": {"a": 4.0, "b": 3.5, "c": 3.6}, "principal_conductivities_W_per_m_K": [3.0, 3.5, 4.1], "isotopically_pure_conductivity_W_per_m_K": 3.5, "conductivity_in_100_nm_grains_W_per_m_K": 2.7, "conductivity_by_axis_within_one_100_nm_grain_W_per_m_K": {"a": 3.1, "b": 2.6, "c": 2.9}, "frequency_below_which_heat_is_carried_in_100_nm_grains_cm-1": {"50%": 70, "90%": 257}, "percent_of_heat_by_the_lowest_three_branches_in_100_nm_grains": 64, "lattice_thermal_diffusivity_mm2_per_s": 1.5, "isochoric_heat_capacity_MJ_per_m3_K": 2.33, "heat_carriers": {"median_free_path_nm": 24, "median_speed_km_per_s": 2.8, "median_lifetime_ps": 7.0, "percent_of_heat_capacity_that_carries_half_the_heat": 0.76}, "frequency_below_which_heat_is_carried_cm-1": {"50%": 62, "90%": 210}, "percent_of_heat_by_frequency_cm-1": {"0 to 50": 34, "50 to 100": 42, "100 to 150": 9, "150 to 200": 4, "200 to 250": 3, "250 to 300": 2, "300 to 350": 1, "350 to 400": 0, "400 to 450": 0, "over 450": 5}, "percent_of_heat_by_branch": {"1": 29, "2": 23, "3": 21, "4": 3, "5": 2, "6": 1, "7 to 72": 21}, "modes_that_carry_the_most_heat": [{"branch": 3, "at": "q = (1/7, 0, 0)", "equivalent_wavevectors": 2, "frequency_cm-1": 56, "speed_km_per_s": 5.7, "lifetime_ps": 14, "percent_of_heat": 3.3}, {"branch": 3, "at": "q = (0, 1/7, 0)", "equivalent_wavevectors": 2, "frequency_cm-1": 45, "speed_km_per_s": 6.3, "lifetime_ps": 14, "percent_of_heat": 2.9}, {"branch": 3, "at": "q = (1/7, 1/7, 0)", "equivalent_wavevectors": 4, "frequency_cm-1": 64, "speed_km_per_s": 5.0, "lifetime_ps": 9.8, "percent_of_heat": 2.9}, {"branch": 1, "at": "q = (0, 1/7, 0)", "equivalent_wavevectors": 2, "frequency_cm-1": 19, "speed_km_per_s": 2.8, "lifetime_ps": 70, "percent_of_heat": 2.9}, {"branch": 3, "at": "q = (1/7, 1/7, −1/5)", "equivalent_wavevectors": 4, "frequency_cm-1": 70, "speed_km_per_s": 5.5, "lifetime_ps": 7.6, "percent_of_heat": 2.7}, {"branch": 3, "at": "q = (1/7, 0, −1/5)", "equivalent_wavevectors": 2, "frequency_cm-1": 56, "speed_km_per_s": 6.0, "lifetime_ps": 10, "percent_of_heat": 2.6}, {"branch": 1, "at": "q = (0, 1/7, 1/5)", "equivalent_wavevectors": 4, "frequency_cm-1": 36, "speed_km_per_s": 2.8, "lifetime_ps": 27, "percent_of_heat": 2.6}, {"branch": 1, "at": "q = (0, 0, 1/5)", "equivalent_wavevectors": 2, "frequency_cm-1": 31, "speed_km_per_s": 2.8, "lifetime_ps": 42, "percent_of_heat": 2.5}], "heat_capacity_weighted_anharmonic_linewidth_percent_of_frequency": 1.8, "cubic_forces_at_classical_thermal_displacements_percent_of_harmonic": 13, "four_phonon_percent_of_heat_carrying_phonons_scattering": 7, "tunnelling_percent_of_conductivity": 9}, "measured": ["The measured thermal conductivity of the lattice is 3.9 W/(m K), at 323 K, on a polycrystal (quoted by Chong et al., RSC Advances, 2024).", "Defects scatter too, so a real sample's value tends to lie below a perfect crystal's.", "Measured: thermal conductivity 3.9 W/(m K) (polycrystal, 323 K).", "Measured: thermal conductivity 2.87 W/(m K) (polycrystal, 298 K, from thermal diffusivity)."], "structure": {"cell": {"a": 6.35, "b": 6.899, "c": 8.049, "beta": 126.07}, "sites": [["Sm", "4e", 0.1846, 0.1559, 0.2824], ["P", "4e", 0.3104, 0.6615, 0.1975], ["O", "4e", 0.1183, 0.6656, 0.6174], ["O", "4e", 0.1878, 0.5034, 0.2501], ["O", "4e", 0.3396, 0.6025, 0.0277], ["O", "4e", 0.4097, 0.2109, 0.1223]], "relaxed_in": "r²SCAN", "starting_structure": "a measured one from the Crystallography Open Database"}, "ground_state": {"method": "r²SCAN", "program": "our DFT code", "energy_above_hull_meV_per_atom": 0, "magnetic_order_without_4f_moments": "none"}, "notes_on_the_results": {"notes": ["The direction of the lowest principal value lies 16° from the normal to a and b.", "The conductivity would be 7% higher without four-phonon scattering, and unchanged in the relaxation-time approximation.", "Our own correction for the longest sound waves, which phono3py's mesh samples poorly, gives 16% of the conductivity.", "The grains' walls are taken to scatter every phonon. The conductivity in grains includes 0.33 W/(m K) of tunnelling, which was calculated again with the walls' scattering added to the modes' widths. The values by axis within one grain include tunnelling.", "Tunnelling isn't calculated again for the mean values without four-phonon scattering and with one isotope of each element, but is held at 0.33 W/(m K).", "By the fitted force constants, the lowest optical mode at Γ is 88 cm⁻¹, with 75% of its kinetic energy on Sm and 22% on O; and the lowest mode of the waves that double the cell, at q = (0, 0, 1/2), is 60 cm⁻¹, moving the atoms mostly along a, with 71% of its kinetic energy on Sm and 21% on O. A mode can be low because its atoms are heavy, so these shares needn't show which atom is held most loosely.", "A separate calculation of its harmonic spectrum, by frozen waves, found no imaginary mode at its own wavevectors."]}, "run_times": {"this_property": ["Drawing of randomly displaced supercells: 3 s on 4 vCPUs (AMD EPYC).", "Our DFT code, r²SCAN single point, 62 runs: from 7 s (96 atoms, 4 k-points) to 30 s (120 atoms, 2×2×2 k-mesh) on 16 vCPUs (AMD EPYC), summing to 14 min.", "Our DFT code, r²SCAN single point, 12 runs: from 17 s to 31 s (both of those: 72 atoms, 4 k-points) on 4 vCPUs (AMD EPYC), summing to 5.3 min.", "Our DFT code, r²SCAN DFPT permittivity and Born charges with their ground state (24 atoms, 36 k-points): 1.7 min on 16 vCPUs (AMD EPYC).", "phono3py and FourPhonon, phonon Boltzmann transport with three-phonon scattering and randomly sampled four-phonon processes, after a fit of force constants to given forces (24 atoms, 245 three-phonon q-points): 7.7 min on 16 vCPUs (AMD EPYC).", "Together these used 6.6 vCPU-hours."]}}